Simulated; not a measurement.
{"formula": "BiOCl", "space_group": "P4/nmm", "property": "the electronic and static permittivities, Born charges and optical vibrations at Γ", "method": {"name": "the dielectric response, starting from the crystal as relaxed in PBE", "program": "our DFT code", "run_in": "PBE", "as_run": ["Our DFT code calculated the response to a field and the vibrations at Γ by perturbation theory in PBE, for the relaxed crystal."], "by_quantity": ["birefringence: PBE, of the electrons alone, at long wavelengths; in size", "refractive index: PBE, of the electrons alone, at long wavelengths"], "in_general": "Perturbation theory gives the electronic permittivity and, except in most magnets, the Born charges. Where it can't take the ground state's functional, another stands in. Harmonic vibrations give the ions' part. Against measurements, r²SCAN's electronic permittivity was typically 5% off (HSE06's 2%), at worst 31% high or 66% low, and the top frequency 3%. Across 120 crystals, r²SCAN's static permittivity was typically 4% off below 20, and 21% above. Our DFT code gives the electrons' response and force constants. A repeat uses VASP. Our own scripts take slopes where runs give only forces or Berry phases, impose symmetry and sum rules, find the modes, and apply Gonze and Lee's formulas."}, "notes": ["Our DFT code calculated the response to a field and the vibrations at Γ by perturbation theory in PBE, for the relaxed crystal."], "values": {"electronic_permittivity": 5.38, "static_permittivity": 56.1, "refractive_index": 2.319, "birefringence": 0.484, "lowest_optical_vibration_at_Γ_in_cm⁻¹": 60, "highest_vibration_at_Γ_without_the_longitudinal_shift_in_cm⁻¹": 474, "highest_vibration_at_Γ_with_the_longitudinal_shift_in_cm⁻¹": 510}, "structure": {"origin_choice": 2, "cell": {"a": 3.909, "c": 8.185}, "sites": [["Bi", "2c", 0.25, 0.25, 0.1562], ["O", "2a", 0.75, 0.25, 0], ["Cl", "2c", 0.25, 0.25, 0.6734]], "relaxed_in": "PBE", "starting_structure": "a measured one from the Crystallography Open Database"}, "notes_on_the_results": {"notes": ["Electronic permittivity ε∞, with the ions held: 6.10 in the plane of a and b and 3.94 along c, with a mean of 5.38. Well below the gap and above the vibrations, the mean gives a refractive index of 2.319, and the birefringence is 0.484, with the lower index for a field along c.", "Born charges in e, as means over directions: Bi +4.48 (principal values +2.65, +5.40 and +5.40), O −2.72 (principal values −3.28, −3.28 and −1.61), Cl −1.76 (principal values −2.12, −2.12 and −1.04).", "Static permittivity, with the ions free and the cell held: 80.7 in the plane of a and b and 6.86 along c, with a mean of 56.1. Of the 50.7 that the ions add to the mean, 45.8 comes from the vibration at 65 cm⁻¹ (kinetic energy 80% Cl and 17% Bi). The polar vibrations' mean frequency, weighted by what each adds and taken over inverse squares, is 68 cm⁻¹.", "Optical vibrations at Γ, without the longitudinal shift, in cm⁻¹: 60 (×2), 65* (×2), 105 (×2), 131, 137*, 182, 276* (×2), 377, 433 (×2), 474*. Those marked * are infrared-active. The lowest one's kinetic energy is 96% Bi, and the highest one's 94% O. With the field that a long polar wave brings, the highest frequency in any direction is 510 cm⁻¹."]}, "run_times": {"this_calculation": ["Our DFT code, PBE DFPT Γ-point phonons, permittivity and Born charges with their ground state (6 atoms, 64 k-points, 64-point k-mesh for the field's response in a reduced basis): 74 s on 4 vCPUs (Intel Xeon).", "Our DFT code, PBE DFPT Γ-point phonons with their ground state (6 atoms, 294 k-points): 30 s on 16 vCPUs (AMD EPYC).", "Together these used 13 vCPU-minutes."]}}